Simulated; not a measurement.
{"material": "amorphous SiO₂/largely crystalline HfO₂ with an oxide layer of 75% V and 25% La", "family": "dipole layers between amorphous silica and largely crystalline hafnia", "design": {"dopant": "La", "codopant": "V", "share": 75}, "added_cations_1e14_per_cm2": {"La": 1.81, "V": 5.44}, "method": "Learned potentials made this structure. NEP89 quenched the two films, and PET-MAD relaxed them, and then, with every mass set to 25 u, melted the middle of the stack at 5000 K, held it at 3200 K for 4.5 ps, cooled it to 1400 K in 9 ps and then to 100 K, and relaxed it. r²SCAN at 500 eV (PAW, Γ point, dipole correction) then relaxed it for up to 12 steps, towards 0.12 eV/Å. Atoms tagged 0 stayed where the potentials put them, and those tagged 2 moved as one body. The undoped stacks' and crystalline oxides' values were calculated beforehand in the DFT code, with the same PAW files. A threshold shift is the vacuum step of a blank, which is the same stack with a layer of HfO₂, less this stack's.", "check_against_measurements": "This method missed its check: for six elements, differences between mean shifts were 0.32 V off, where 0.25 was allowed and predicting no change gives 0.44. That supports a large change's direction, and not its size. The other quantities are unchecked. No measured shift was compared for V.", "limits": "There is no silicon channel, gate metal or fixed charge, and the layer was put at the interface by hand. The potentials have no explicit long-range electrostatics. PET-MAD's energies favour large dipoles more than r²SCAN's do, so it probably exaggerates differences between layers. The slab's free faces can set its gap. The melt's height is fixed by an assumed volume for each oxide, which the added thickness mostly repeats.", "note": "This is one small glass. Its step scatters from glass to glass by 0.6 to 1.2 V, depending on the layer, so only the mean of many is a prediction. A state's shares are as the DFT code divides it among the atoms, and another division would give other shares.", "zero_of_the_shifts": "The blank only adds HfO₂ to HfO₂, which should shift nothing, yet its vacuum step lies 0.26 ± 0.05 V from that of the stack with no layer, for an unknown cause. So the zero of these shifts is unsure by about that much, and those from the blank were mostly more negative than the measured ones.", "threshold_shift_of_all_cells_V": {"mean": -0.343, "standard_error": 0.073, "cells": 127, "mean_from_the_stack_with_no_layer": -0.077}, "r2SCAN": {"vacuum_step_hafnia_less_silica_eV": -0.572, "slab_gap_eV": 2.414, "highest_filled_state_shares": {"O": 0.95, "Si": 0.0, "Hf": 0.05, "V": 0.0, "La": 0.0}, "lowest_empty_state_shares": {"O": 0.26, "Si": 0.0, "Hf": 0.01, "V": 0.71, "La": 0.01}, "threshold_shift_V": -0.723, "largest_force_left_eV_per_angstrom": 0.116, "dopants": {"La": {"effective_coordination_number": 6.4, "oxygen_bond_angstrom": 2.485, "share_of_its_oxygens_on_Si": 0.07, "share_of_its_oxygens_on_Hf": 0.36}, "V": {"effective_coordination_number": 3.76, "oxygen_bond_angstrom": 1.713, "share_of_its_oxygens_on_Si": 0.0, "share_of_its_oxygens_on_Hf": 0.4}}, "Si_O_Si_bridges": 48, "oxygens_on_one_Si": 0, "O_O_bonds": 0}, "structure_from_the_learned_potentials": {"cell_angstrom": [10.5, 10.5, 30.0], "elements": "O O Si O O O O Si O O O Si O O O Si O Si Si O O O O O O O Si O Si Si O O O Si O O Si O Si O Si O O O O Si O O Si O Si O O O O Si O O Si O O Si Si O O Si Si O Si Si O O O O Hf O O O O O O O O O Hf Hf O Hf Hf O O Hf O Hf O O O Hf O Hf Hf O O O O O O Hf Hf O O O Hf Hf O O Hf O Hf O O Hf O O O Hf O O O O Hf Hf O Hf O O O Hf O O O O Hf Hf V O O O O La O V O O O La O O O O V V O O O V O V O O", "tags": "10001001100001100100101100100110101011111001100111110011100001001111001122121112221222121112211211212121222122111212121122221221111222112111212111111111111111111111111111", "positions_angstrom": [[6.437, 8.978, 9.941], [10.329, 9.98, 5.48], [3.38, 1.358, 6.183], [6.757, 5.049, 8.376], [0.618, 9.407, 10.06], [6.169, 8.656, 5.679], [4.841, 9.188, 7.862], [3.582, 9.155, 11.807], [7.095, 7.302, 12.243], [3.032, 5.545, 5.254], [8.821, 7.913, 5.556], [7.364, 7.682, 6.223], [7.902, 3.769, 6.408], [8.551, 7.324, 10.182], [3.46, 1.871, 10.48], [0.332, 0.782, 6.298], [10.494, 8.426, 7.588], [4.326, 2.025, 9.128], [10.331, 9.633, 8.677], [9.469, 2.91, 8.404], [9.142, 4.074, 10.656], [4.723, 3.605, 9.004], [5.361, 6.095, 10.348], [5.482, 0.866, 9.295], [10.488, 4.592, 6.699], [1.016, 7.548, 5.289], [10.27, 3.465, 9.684], [3.54, 8.05, 5.917], [9.413, 3.357, 6.843], [5.614, 6.7, 11.884], [6.459, 8.276, 17.336], [0.295, 0.471, 7.901], [0.58, 2.326, 10.503], [10.304, 8.426, 5.958], [5.533, 5.251, 12.739], [1.853, 0.997, 5.862], [0.506, 9.405, 11.686], [4.49, 7.837, 12.233], [3.676, 1.68, 12.076], [8.057, 8.128, 15.139], [0.694, 2.001, 12.102], [9.912, 2.078, 5.976], [6.963, 6.157, 5.919], [6.489, 3.78, 10.687], [0.83, 4.605, 9.174], [3.625, 4.202, 6.021], [1.872, 6.428, 7.42], [2.003, 8.888, 12.14], [7.806, 8.44, 9.259], [3.862, 9.385, 10.225], [5.778, 4.697, 9.578], [0.254, 0.425, 12.256], [3.558, 1.579, 7.79], [3.666, 2.724, 5.331], [4.949, 2.637, 12.525], [5.155, 9.759, 9.325], [3.981, 0.116, 12.477], [4.324, 0.111, 5.716], [2.386, 6.914, 5.936], [5.187, 4.408, 6.388], [7.48, 7.823, 7.822], [8.691, 7.231, 11.813], [4.714, 9.126, 6.26], [2.556, 3.998, 7.244], [9.779, 8.417, 12.187], [9.071, 4.206, 12.267], [6.073, 3.768, 12.221], [2.224, 2.145, 12.668], [6.7, 4.818, 6.765], [1.29, 4.928, 7.656], [9.23, 5.826, 12.458], [8.76, 9.734, 9.072], [6.41, 5.673, 24.681], [1.16, 8.427, 22.921], [2.771, 3.246, 19.335], [1.152, 5.7, 22.729], [2.899, 3.466, 17.272], [1.166, 4.557, 19.206], [10.349, 2.001, 15.147], [4.664, 8.429, 22.909], [4.662, 0.454, 22.724], [6.41, 0.423, 24.677], [6.412, 2.68, 17.121], [2.907, 5.675, 24.675], [9.912, 9.547, 23.218], [8.158, 1.71, 24.314], [2.908, 4.543, 21.065], [8.159, 6.959, 24.311], [1.102, 0.687, 20.618], [8.326, 2.074, 18.986], [3.162, 9.176, 17.347], [4.66, 1.712, 24.308], [4.658, 3.178, 22.918], [4.57, 0.619, 20.593], [6.49, 4.519, 21.001], [9.91, 8.112, 24.746], [6.355, 7.031, 20.874], [8.127, 0.734, 20.581], [6.408, 8.114, 24.733], [4.672, 5.771, 20.577], [4.66, 6.964, 24.302], [1.004, 9.917, 19.012], [6.408, 2.864, 24.742], [8.123, 9.851, 19.148], [1.156, 3.175, 22.918], [9.907, 5.67, 24.681], [8.166, 8.424, 22.921], [9.907, 8.491, 19.412], [9.905, 4.294, 23.211], [9.906, 2.862, 24.739], [4.657, 4.137, 19.254], [9.893, 4.576, 21.096], [8.188, 5.956, 20.636], [2.906, 4.295, 23.211], [4.682, 7.164, 18.901], [2.913, 8.114, 24.732], [2.896, 8.489, 19.338], [9.913, 0.422, 24.69], [9.928, 3.352, 19.448], [3.755, 1.306, 18.551], [2.907, 2.863, 24.738], [2.913, 9.546, 23.207], [8.165, 0.448, 22.733], [4.661, 5.699, 22.725], [4.754, 9.614, 19.318], [1.158, 1.71, 24.31], [2.914, 0.422, 24.675], [9.574, 8.845, 17.205], [6.463, 9.866, 21.123], [9.898, 9.801, 21.05], [6.616, 3.419, 19.135], [6.41, 4.295, 23.212], [8.156, 3.171, 22.918], [1.157, 6.961, 24.31], [9.896, 1.849, 20.916], [8.258, 4.609, 19.095], [8.157, 5.698, 22.729], [1.202, 5.982, 20.625], [5.599, 6.739, 15.411], [2.805, 9.766, 20.993], [1.155, 0.452, 22.729], [2.12, 0.856, 16.363], [6.416, 9.547, 23.207], [6.467, 8.502, 19.502], [3.473, 0.32, 17.119], [3.506, 6.11, 16.793], [10.242, 3.178, 12.787], [4.258, 4.122, 15.089], [1.16, 7.388, 19.072], [10.37, 0.792, 17.157], [7.81, 0.186, 16.272], [6.434, 1.322, 16.065], [10.092, 3.341, 17.273], [3.008, 7.03, 20.783], [1.021, 2.012, 18.997], [6.697, 4.566, 15.26], [6.629, 2.07, 14.653], [9.021, 4.488, 15.061], [6.21, 1.809, 20.33], [2.891, 1.835, 20.839], [5.242, 6.717, 17.025], [2.999, 4.588, 16.055], [4.908, 0.495, 16.039], [8.201, 7.341, 19.142], [7.593, 3.713, 12.883], [7.978, 8.877, 16.527], [1.386, 4.507, 15.287], [10.356, 3.612, 15.613], [6.169, 5.393, 17.457], [9.951, 7.075, 20.908]]}, "structure_after_r2SCAN": {"cell_angstrom": [10.5, 10.5, 30.0], "elements": "O O Si O O O O Si O O O Si O O O Si O Si Si O O O O O O O Si O Si Si O O O Si O O Si O Si O Si O O O O Si O O Si O Si O O O O Si O O Si O O Si Si O O Si Si O Si Si O O O O Hf O O O O O O O O O Hf Hf O Hf Hf O O Hf O Hf O O O Hf O Hf Hf O O O O O O Hf Hf O O O Hf Hf O O Hf O Hf O O Hf O O O Hf O O O O Hf Hf O Hf O O O Hf O O O O Hf Hf V O O O O La O V O O O La O O O O V V O O O V O V O O", "tags": "10001001100001100100101100100110101011111001100111110011100001001111001122121112221222121112211211212121222122111212121122221221111222112111212111111111111111111111111111", "positions_angstrom": [[6.444, 8.969, 9.941], [10.329, 9.98, 5.48], [3.38, 1.358, 6.183], [6.757, 5.049, 8.376], [0.632, 9.392, 10.049], [6.169, 8.656, 5.679], [4.841, 9.188, 7.862], [3.604, 9.175, 11.815], [7.121, 7.277, 12.248], [3.032, 5.545, 5.254], [8.821, 7.913, 5.556], [7.364, 7.682, 6.223], [7.902, 3.769, 6.408], [8.55, 7.285, 10.178], [3.517, 1.901, 10.523], [0.332, 0.782, 6.298], [10.494, 8.426, 7.588], [4.335, 2.023, 9.137], [10.331, 9.633, 8.677], [9.469, 2.91, 8.404], [9.115, 4.016, 10.697], [4.723, 3.605, 9.004], [5.387, 6.112, 10.35], [5.493, 0.863, 9.28], [10.488, 4.592, 6.699], [1.016, 7.548, 5.289], [10.258, 3.457, 9.7], [3.54, 8.05, 5.917], [9.413, 3.357, 6.843], [5.619, 6.705, 11.898], [6.91, 8.06, 17.973], [0.295, 0.471, 7.901], [0.579, 2.329, 10.523], [10.304, 8.426, 5.958], [5.462, 5.303, 12.774], [1.853, 0.997, 5.862], [0.525, 9.372, 11.676], [4.526, 7.873, 12.24], [3.69, 1.702, 12.127], [8.463, 8.132, 15.77], [0.678, 1.966, 12.116], [9.912, 2.078, 5.976], [6.963, 6.157, 5.919], [6.434, 3.802, 10.795], [0.812, 4.602, 9.175], [3.625, 4.202, 6.021], [1.872, 6.428, 7.42], [2.027, 8.885, 12.128], [7.81, 8.419, 9.268], [3.876, 9.406, 10.231], [5.788, 4.688, 9.611], [0.249, 0.387, 12.245], [3.558, 1.579, 7.79], [3.666, 2.724, 5.331], [4.939, 2.656, 12.662], [5.168, 9.758, 9.324], [3.996, 0.129, 12.495], [4.324, 0.111, 5.716], [2.386, 6.914, 5.936], [5.187, 4.408, 6.388], [7.48, 7.823, 7.822], [8.71, 7.178, 11.811], [4.714, 9.126, 6.26], [2.556, 3.998, 7.244], [9.815, 8.356, 12.167], [9.045, 4.141, 12.314], [6.039, 3.824, 12.357], [2.208, 2.128, 12.677], [6.7, 4.818, 6.765], [1.29, 4.928, 7.656], [9.24, 5.769, 12.478], [8.764, 9.716, 9.085], [6.843, 5.387, 25.329], [1.593, 8.141, 23.568], [3.218, 3.002, 19.954], [1.584, 5.414, 23.377], [3.364, 3.297, 17.879], [1.598, 4.295, 19.842], [10.892, 1.918, 15.63], [5.096, 8.143, 23.556], [5.095, 0.168, 23.371], [6.843, 0.137, 25.324], [6.889, 2.509, 17.697], [3.34, 5.389, 25.323], [10.345, 9.261, 23.866], [8.591, 1.424, 24.961], [3.349, 4.268, 21.693], [8.592, 6.673, 24.958], [1.539, 0.421, 21.25], [8.742, 1.81, 19.652], [3.63, 8.973, 18.005], [5.093, 1.426, 24.955], [5.091, 2.892, 23.566], [5.007, 0.351, 21.258], [6.928, 4.23, 21.64], [10.342, 7.826, 25.393], [6.788, 6.748, 21.532], [8.562, 0.445, 21.221], [6.84, 7.828, 25.38], [5.116, 5.497, 21.22], [5.092, 6.678, 24.95], [1.418, 9.676, 19.63], [6.84, 2.578, 25.39], [8.528, 9.582, 19.771], [1.588, 2.889, 23.565], [10.34, 5.384, 25.329], [8.598, 8.138, 23.568], [10.342, 8.234, 20.043], [10.338, 4.008, 23.858], [10.339, 2.576, 25.386], [5.11, 3.888, 19.869], [10.332, 4.3, 21.734], [8.63, 5.684, 21.285], [3.339, 4.009, 23.858], [5.144, 6.89, 19.525], [3.346, 7.828, 25.38], [3.352, 8.212, 19.98], [10.346, 0.136, 25.337], [10.358, 3.078, 20.084], [4.253, 1.089, 19.171], [3.34, 2.577, 25.385], [3.346, 9.26, 23.854], [8.598, 0.162, 23.38], [5.094, 5.413, 23.373], [5.185, 9.358, 19.979], [1.591, 1.424, 24.957], [3.347, 0.136, 25.322], [10.032, 8.634, 17.849], [6.906, 9.582, 21.772], [10.321, 9.527, 21.682], [7.062, 3.136, 19.79], [6.842, 4.009, 23.86], [8.589, 2.885, 23.566], [1.589, 6.675, 24.957], [10.346, 1.578, 21.541], [8.688, 4.343, 19.741], [8.59, 5.412, 23.376], [1.636, 5.713, 21.272], [6.06, 6.542, 15.986], [3.226, 9.49, 21.629], [1.588, 0.166, 23.376], [2.684, 0.682, 16.944], [6.849, 9.261, 23.855], [6.896, 8.225, 20.157], [3.998, 0.1, 17.753], [3.962, 5.932, 17.374], [10.174, 3.07, 12.845], [4.626, 3.969, 15.604], [1.607, 7.134, 19.73], [10.945, 0.582, 17.698], [8.338, 0.086, 16.974], [6.945, 1.154, 16.647], [10.475, 3.061, 17.863], [3.46, 6.759, 21.421], [1.471, 1.756, 19.606], [7.05, 4.322, 15.773], [7.092, 1.879, 15.194], [9.37, 4.238, 15.593], [6.639, 1.529, 20.984], [3.329, 1.566, 21.451], [5.722, 6.503, 17.61], [3.415, 4.426, 16.658], [5.472, 0.249, 16.713], [8.632, 7.073, 19.797], [7.57, 3.747, 13.02], [8.42, 8.756, 17.22], [1.759, 4.434, 15.971], [10.751, 3.464, 16.218], [6.633, 5.169, 17.997], [10.389, 6.805, 21.541]]}, "run_times": ["melt and quench of 2 cells with the learned potential PET-MAD, 64 runs (170 atoms): 3,049 to 9,246 s each on 4 vCPUs (AMD EPYC).", "r²SCAN relaxation, 128 runs (170 atoms): 120 to 1,245 s each on 16 vCPUs (AMD EPYC, Intel Xeon).", "HSE06 single point, 4 runs (170 atoms): 857 to 1,393 s each on 16 vCPUs (AMD EPYC, Intel Xeon)."]}